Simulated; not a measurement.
{"formula": "Y6GaTe5", "space_group": "C2/m", "property": "plasma frequency and Fermi velocity", "method": {"name": "r²SCAN+rVV10", "program": "The DFT code and BoltzTraP2 26.3.1", "known_error": "In our tests on 28 metals, its plasma frequencies missed the measured ones by 13% in the median and were mostly too high, most of all in the magnets Fe and FeSn, at 1.7 and 2.6 times the measured."}, "notes": ["BoltzTraP2 interpolated the bands from 464 irreducible k-points. The sums over the Fermi surface are at 300 K, without spin–orbit coupling. The plasma frequency is Drude's, unscreened. All electrons are taken to have one mean free path λ, which isn't calculated. Correlations that make electrons heavier are left out."], "structure": {"cell": {"a": 7.507, "b": 12.948, "c": 7.498, "beta": 109.34}, "sites": [["Y", "4i", 0.2271, 0, 0.7612], ["Y", "8j", 0.2311, 0.1547, 0.2319], ["Ga", "2a", 0, 0, 0], ["Te", "2d", 0, 0.5, 0.5], ["Te", "4g", 0, 0.3355, 0], ["Te", "4h", 0, 0.1756, 0.5]], "relaxed_in": "r²SCAN+rVV10", "starting_structure": "a calculated one from the Alexandria database"}, "values": {"plasma_frequency_eV": 3.62, "rms_fermi_velocity_1e5_m_per_s": 5.87, "resistivity_times_mean_free_path_1e-16_ohm_m2": 22.8, "lowest_plasma_frequency_eV": 3.51, "highest_plasma_frequency_eV": 3.77, "resistivity_times_mean_free_path_along_best_axis_1e-16_ohm_m2": 20.4, "resistivity_times_mean_free_path_along_worst_axis_1e-16_ohm_m2": 24.9}, "ground_state": {"method": "r²SCAN+rVV10", "program": "dft", "energy_above_hull_meV_per_atom": 0, "magnetic_order": "none"}, "notes_on_the_results": {"notes": ["The plasma frequency is 3.77 eV along b, 3.57 at 7° from [101] and 3.51 at 7° from [10−1], with a root mean square of 3.62. On their own k-mesh, these sums have 0.42 states per eV and atom at the Fermi level.", "The resistivity times λ is 20.4 × 10⁻¹⁶ Ω m² along b, 23.7 at 6° from [101] and 24.9 at 6° from [10−1], with a harmonic mean of 22.8."]}, "run_times": {"this_property": ["r²SCAN+rVV10 single point with band energies, 5 runs (12 atoms, 135 k-points): from 12 s (bands at 75 k-points) to 31 s (bands at 320 k-points) on 16 vCPUs (AMD EPYC), summing to 2.0 min.", "BoltzTraP2, band interpolation and Boltzmann transport, 3 runs (12 atoms, 5 bands): from 3 s (183 irreducible k-points) to 4 s (464 irreducible k-points) on 4 vCPUs (AMD EPYC), summing to 11 s.", "Together these used 32 vCPU-minutes."]}}